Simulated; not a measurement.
{"formula": "SrIr2GaSn", "space_group": "P4/nmm", "property": "optical response and colour of a metal", "method": {"name": "r²SCAN", "program": "dft", "known_error": "In our tests on 21 metals, its reflectance near 633 nm missed the measured one by 4 percentage points in the median, but by 19 to 28 in copper, TiN and AuAl₂, and in an earlier test by 38 in VN."}, "notes": ["The spectrum is that of independent particles, without local fields or spin–orbit coupling. The free electrons' damping isn't calculated, but taken as 0.1 eV. The transitions between bands are smeared by 0.1 eV, and their lifetimes, which would smooth peaks and dips, are left out.", "A reflectance is a flat surface's at normal incidence, and the colour is that of its mirror reflection in daylight. They and ε are means over polarisations. The film is free-standing and has that mean ε, and the sunlight is AM1.5G. The sphere is far smaller than the wavelength, and a value for a range is a mean over photon energy.", "The lowest plasmon is taken as the first energy at which ε₁ rises through zero with an ε₂ under 2, or under 5 if that zero is sharp. The strongest peak of energy loss can lie far higher. Over 8 eV ε₁ often grazes zero, so the plasmon can be many eV wide, and another zero could have counted. Its energy hasn't been tested against measurement."], "structure": {"origin_choice": 2, "cell": {"a": 4.422, "c": 10.568}, "sites": [["Sr", "2c", 0.25, 0.25, 0.2555], ["Ir", "2a", 0.75, 0.25, 0], ["Ir", "2c", 0.25, 0.25, 0.6137], ["Ga", "2b", 0.75, 0.25, 0.5], ["Sn", "2c", 0.25, 0.25, 0.8648]], "relaxed_in": "r²SCAN", "starting_structure": "a calculated one from the Open Quantum Materials Database"}, "values": {"unscreened_plasma_energy_of_free_electrons_eV": 3.81, "least_unscreened_plasma_energy_over_polarisations_eV": 3.13, "polarisation_of_plasmon_and_onset": "across c", "lowest_plasmon_eV": 13.33, "interband_onset_eV": null, "reflectance_percent": {"450 nm": 53, "550 nm": 53, "633 nm": 55, "650 nm": 56}, "permittivity_at_633_nm": {"ε1": -2.2, "ε2": 19}, "interband_ε2": {"0.5 eV": 39, "0.75 eV": 53, "1 eV": 31, "1.25 eV": 23, "1.5 eV": 24, "2 eV": 18, "3 eV": 11, "5 eV": 5.4}, "plasmonic_quality_−ε1/ε2_at_633_nm": 0.12, "colour_CIELAB": {"L*": 78, "a*": 0, "b*": 1, "C*": 1}, "sunlight_absorbed_by_an_opaque_piece_percent": 42, "daylight_through_a_10_nm_film_percent": 25, "width_of_hyperbolic_range_eV": 0.0, "absorption_of_a_small_sphere_in_water_um2_per_um3": {"400 to 700 nm": 19, "700 to 1350 nm": 5.6}, "mean_interband_ε2_from_800_to_2500_nm": 34}, "ground_state": {"method": "r²SCAN", "program": "dft", "energy_above_hull_meV_per_atom": 28, "magnetic_order": "none"}, "notes_on_the_results": {"notes": ["The free electrons' plasma energy is 3.81 eV (4.1 across c and 3.1 along c). The plasmon is given for light polarised across c, where the crystal conducts best. That polarisation's ε₁ first rises through zero at 1.04 eV, but with an ε₂ of 25 that is too damped to count as a plasmon. The lowest zero that is sharp, or has little loss, is the plasmon at 13.33 eV.", "Up to 8 eV, the mean ε₂ of the transitions between bands has a local peak of 53 at 0.7 eV. For light polarised across c, the ε₂ of the transitions between bands is already over 1 at 0.3 eV, the lowest energy that is looked at, so no onset is given. A clear window, in which it stays under 1 just above the plasmon, is looked for only where the plasmon lies under 5 eV.", "Between 0.5 and 5 eV, a small sphere of it in water absorbs with its most prominent peak at 4.39 eV, where its cross-section for each volume is 70 μm² per μm³ and ε is −1.3 + 4.5i for the polarisation that absorbs most. The sphere's plasmon needs ε₁ near −3.5 and a small ε₂.", "From 3.76 eV to 4.68 eV, ε₁ is negative for one polarisation and positive for another, and that is the widest of several such stretches. But to count as hyperbolic it has to be larger in size than ε₂ in both, and no such range is 0.05 eV wide. Within that stretch it comes nearest at 4.32 eV, where ε is −1.5 + 4.7i across c and 1.8 + 5.6i along c."]}, "run_times": {"this_property": ["r²SCAN single point with independent-particle optics (10 atoms, 294 k-points, 147-point k-mesh for the optics, 166 bands, k·p interpolation between the k-points): 1.9 min on 4 vCPUs (AMD EPYC)."]}}